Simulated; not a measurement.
{"formula": "BaVO3", "space_group": "Cm", "property": "a calculation that gave no result", "of": {"calculation": "a fit to the energies of spin orders", "settings": {"transition": "Curie"}}, "method": {"name": "a fit to the energies of spin orders, for the crystal as relaxed in r²SCAN+U (U = 1 eV on V)", "program": "The DFT code for the ground state"}, "notes": ["The remaining notes are on the crystal's structure and ground state.", "In our tests on oxides, the gap in r²SCAN with a U missed measured ones by 0.5 eV on average, and was about as often too wide as too narrow.", "r²SCAN+U can choose the wrong magnetic order, or give one to a crystal that really has none.", "With a U, an order of the d orbitals can distort a crystal far more than it really does."], "caution": "The crystal's structure or ground state is in some doubt; see the notes after the results.", "structure": {"cell": {"a": 9.946, "b": 5.745, "c": 7.747, "beta": 115.17}, "sites": [["Ba", "2a", 0, 0, 0], ["Ba", "2a", 0.2133, 0, 0.6454], ["Ba", "2a", 0.4271, 0, 0.2855], ["V", "2a", 0.592, 0, 0.7789], ["V", "2a", 0.7177, 0, 0.1478], ["V", "2a", 0.8348, 0, 0.5066], ["O", "2a", 0.5109, 0, 0.9747], ["O", "2a", 0.708, 0, 0.6518], ["O", "2a", 0.9195, 0, 0.3087], ["O", "4b", 0.1935, 0.2779, 0.3125], ["O", "4b", 0.232, 0.2756, 0.9778], ["O", "4b", 0.4596, 0.2487, 0.6441]], "relaxed_in": "r²SCAN+U (U = 1 eV on V)", "starting_structure": "a guess, made by putting other elements into another crystal's structure, and relaxing or resizing it with learned potentials"}, "ground_state": {"method": "r²SCAN+U", "program": "dft", "energy_above_hull_meV_per_atom": 67, "magnetic_order": "ferromagnetic"}, "notes_on_the_results": {"notes": ["The calculation in r²SCAN+U (U = 1 eV on V) gave no ordering temperature. The couplings were to be fitted to the energies of collinear orders. 14 runs were made, in cells of up to 30 atoms, of which 6 are left out, for moments that changed their sizes or directions. The k-meshes have 48 to 96 points. That leaves too few to fix the couplings, so there are no values. Spins that turn over or change size with their order don't follow a Heisenberg model.", "The remaining notes are on the crystal's structure and ground state.", "The crystal's relaxation began in space group R-3m with 15 atoms in the primitive cell, and didn't keep that symmetry.", "The lowest calculated mixture of competing phases rests on the fitted energy of V, with which that metal's compounds are usually off by 0.1 eV for each of its atoms, and seldom by over 0.3. Alloys and other metal-rich compounds of V are left out in r²SCAN+U, and one of them might lower the mixture."]}, "run_times": {"this_calculation": ["r²SCAN+U single point, 14 runs (spin-polarised): from 14 s (15 atoms, 96 k-points) to 27 s (30 atoms, 50 k-points) on 16 vCPUs (AMD EPYC), summing to 4.9 min."]}}